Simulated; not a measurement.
{"formula": "Ti4Ta4Nb3", "space_group": "C2/m", "property": "electric field gradients and quadrupole couplings", "method": {"name": "r²SCAN", "program": "dft", "known_error": "In our tests on 74 crystals, none a known magnet or with a U, 83 quadrupole couplings lay typically 10% from the measured ones, but small ones can be far off, and in four salts with nearly degenerate d orbitals Fe's Mössbauer splittings were mostly 1.6 to 3 times too large."}, "notes": ["The gradients are for atoms at rest. Vzz is the tensor's principal value of largest size. A coupling is the size of eQVzz/h, for the isotope's tabulated quadrupole moment Q (Stone, IAEA, INDC(NDS)-0833, 2021). A site's number counts its element's sites in the structure's order.", "Spin–orbit coupling is left out, which can move the gradients at and beside Ta. In our tests it moved some heavy elements' by next to nothing, and Bi's in Bi₂Se₃ by over half.", "The gradients are those of the magnetic state, whose order, uneven filling of the orbitals or slight distortion can give a site a gradient or an asymmetry that the structure's symmetry forbids. Where it makes a site's atoms differ, the largest is given. An NQR line leaves out the hyperfine field of that order, which would split it."], "caution": "Some of these results are doubtful; see the notes after them.", "values": {"sites": {"Ti1": {"Vzz_1e21_V_per_m2": 0.31, "asymmetry": 0.55, "isotope": "49Ti", "quadrupole_coupling_size_MHz": 1.86, "highest_NQR_line_MHz": 0.386}, "Ti2": {"Vzz_1e21_V_per_m2": -1.41, "asymmetry": 0.67, "isotope": "49Ti", "quadrupole_coupling_size_MHz": 8.44, "highest_NQR_line_MHz": 1.72}, "Ta1": {"Vzz_1e21_V_per_m2": -5.98, "asymmetry": 0.86, "isotope": "181Ta", "quadrupole_coupling_size_MHz": 458, "highest_NQR_line_MHz": 90.3}, "Ta2": {"Vzz_1e21_V_per_m2": 5.38, "asymmetry": 0.19, "isotope": "181Ta", "quadrupole_coupling_size_MHz": 412, "highest_NQR_line_MHz": 88.0}, "Nb1": {"Vzz_1e21_V_per_m2": -2.13, "asymmetry": 0.53, "Vzz_axis": "at 79° to its shortest bond (to Ta)", "isotope": "93Nb", "quadrupole_coupling_size_MHz": 16.5, "highest_NQR_line_MHz": 2.69}, "Nb2": {"Vzz_1e21_V_per_m2": 1.38, "asymmetry": 0.78, "Vzz_axis": "along its bonds to Ta and Ti", "isotope": "93Nb", "quadrupole_coupling_size_MHz": 10.7, "highest_NQR_line_MHz": 1.69}}}, "structure": {"cell": {"a": 29.372, "b": 4.644, "c": 2.864, "beta": 93.01}, "sites": [["Ti", "4i", 0.182, 0, 0.4377], ["Ti", "4i", 0.4537, 0, 0.655], ["Ta", "4i", 0.0902, 0, 0.765], ["Ta", "4i", 0.2732, 0, 0.1605], ["Nb", "2a", 0, 0, 0], ["Nb", "4i", 0.3639, 0, 0.9155]], "relaxed_in": "r²SCAN", "starting_structure": "a calculated one from the Alexandria database"}, "ground_state": {"method": "r²SCAN", "program": "dft", "energy_above_hull_meV_per_atom": 43, "magnetic_order": "antiferromagnetic"}, "notes_on_the_results": {"notes": ["By Löwdin's projections, Nb1's d orbitals hold 4.58 electrons, and dxy + dx²−y² − (dxz + dyz)/2 − dz² is +0.05, with z along the axis of Vzz; Nb2's d orbitals hold 4.55 electrons, and dxy + dx²−y² − (dxz + dyz)/2 − dz² is −0.04, with z along the axis of Vzz. These counts move charge from anions to cations, so they compare only between sites with like neighbours, and to about 0.03 electron. A positive imbalance makes Vzz more positive, but uneven p orbitals, which aren't counted, often outweigh it.", "At Ti1, Ti2, Ta1 and Ta2, a coarser mesh of k-points may change the gradient by up to a quarter, or by 0.04 × 10²¹ V/m² where it is small.", "Where the asymmetry is near 1, Vzz's sign and axis say little.", "The remaining notes are on the crystal's structure and ground state.", "DFT often gives a metal weak moments that the real one lacks, so this one's may not be real."]}, "run_times": {"this_property": ["r²SCAN single point with electric field gradients, 2 runs (22 atoms, spin-polarised): 3.1 min (288 k-points) and 5.5 min (540 k-points) on 16 vCPUs (AMD EPYC).", "r²SCAN single point (22 atoms, 288 k-points, spin-polarised): 3.5 min on 16 vCPUs (AMD EPYC).", "Together these used 3.2 vCPU-hours."]}}